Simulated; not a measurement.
{"material": "amorphous In₉₀Si₁₀ oxide", "nominal_atomic_percent": {"In": 35.29, "O": 60.78, "Si": 3.92}, "how_its_cells_were_made": "The learned potential PET-MAD-S 1.6 cooled 6 melts of about 102 atoms (starting temperature 3300 to 3700 K) at 74 to 220 K/ps, with its pressure corrected to DFT's, to 45% of their starting temperature, and then to 300 K in a few ps. VASP, in r²SCAN+rVV10 without spin, then relaxed each glass's atoms and volume at 0 K. Springs kept the hot anions from pairing. So fast a quench leaves more disorder than a real glass has, and the composition may really crystallise or unmix.", "cell": "Number 2 of 6. One cell's values scatter about the glass's.", "atoms_in_the_cell": {"In": 36, "O": 62, "Si": 4}, "structure": {"method": "A learned potential's quench, last relaxed in r²SCAN+rVV10 by our DFT code.", "cubic_cell_side_angstrom": 11.043, "positions_angstrom": {"In": [[8.54, 8.21, 10.88], [2.89, 1.76, 4.35], [10.47, 7.81, 5.27], [5.47, 10.32, 3.92], [5.8, 7.78, 1.54], [5.8, 1.15, 1.51], [5.52, 6.0, 9.95], [2.59, 7.81, 3.78], [9.22, 4.63, 5.29], [7.59, 0.61, 9.55], [6.77, 1.95, 4.69], [2.51, 7.78, 8.79], [2.7, 4.02, 7.82], [10.47, 9.25, 8.47], [1.02, 4.61, 10.35], [1.28, 4.77, 4.23], [4.84, 1.12, 7.22], [8.25, 3.92, 10.82], [3.21, 10.11, 0.88], [7.74, 10.09, 6.36], [6.44, 3.91, 7.68], [1.0, 7.63, 0.69], [3.04, 9.66, 6.26], [2.06, 0.33, 8.68], [1.96, 1.89, 1.31], [10.53, 0.67, 10.6], [8.59, 10.17, 2.7], [5.43, 9.39, 9.46], [10.18, 2.61, 7.98], [4.56, 4.62, 4.82], [4.55, 2.63, 10.18], [6.97, 7.4, 4.64], [9.68, 6.06, 2.39], [6.72, 4.52, 2.38], [9.28, 5.81, 8.35], [3.34, 4.82, 1.75]], "O": [[7.97, 5.63, 1.17], [3.33, 2.0, 8.56], [10.32, 6.03, 6.53], [1.54, 9.47, 7.79], [7.29, 5.09, 9.28], [0.25, 0.47, 5.25], [10.43, 9.7, 3.49], [4.65, 4.35, 8.84], [8.55, 3.98, 7.25], [6.15, 11.0, 10.83], [8.52, 3.1, 1.7], [9.01, 2.12, 9.75], [10.09, 7.6, 1.17], [9.63, 9.19, 6.53], [2.14, 3.17, 3.01], [3.84, 1.11, 0.74], [9.39, 0.56, 1.35], [9.95, 1.8, 3.53], [6.15, 8.13, 6.39], [1.54, 0.24, 10.85], [3.13, 5.79, 3.68], [3.34, 7.49, 6.59], [4.88, 3.82, 2.92], [5.4, 2.96, 6.06], [9.27, 10.13, 10.07], [2.78, 3.51, 0.13], [3.57, 8.83, 10.36], [7.03, 10.16, 8.27], [1.7, 0.31, 3.08], [10.58, 2.89, 5.87], [5.91, 6.45, 3.23], [10.39, 4.48, 3.51], [4.07, 10.37, 8.09], [6.17, 3.04, 0.46], [7.18, 0.69, 3.0], [4.97, 9.66, 1.97], [1.39, 5.64, 1.13], [4.74, 1.23, 3.55], [6.45, 7.85, 10.55], [7.44, 9.4, 4.37], [0.92, 3.3, 8.69], [6.18, 2.0, 8.66], [7.44, 3.92, 4.34], [6.07, 0.23, 5.77], [10.98, 0.62, 8.48], [4.73, 6.06, 0.79], [2.17, 5.73, 8.94], [7.72, 8.63, 1.72], [4.85, 7.36, 8.52], [0.7, 6.82, 3.99], [5.41, 5.7, 6.39], [10.01, 4.83, 10.04], [11.0, 2.45, 0.99], [8.85, 6.66, 4.32], [3.02, 0.73, 6.08], [0.67, 8.07, 9.79], [8.66, 1.07, 5.72], [2.65, 3.9, 5.7], [2.17, 8.68, 1.95], [4.12, 8.96, 4.59], [1.42, 9.28, 4.89], [9.01, 7.71, 8.93]], "Si": [[0.69, 10.48, 4.05], [9.71, 2.06, 1.96], [4.93, 7.19, 6.9], [10.09, 1.54, 5.11]]}}, "density": {"method": "The volume that VASP's r²SCAN+rVV10 gave after the learned potential's quench.", "known_error": "It was 4% from the measured density (root mean square) in 45 oxide glasses and dense films.", "g_per_cm3": 6.46}, "thermal_conductivity": {"method": "Calculated by the harmonic theory of Allen and Feldman, in r²SCAN+rVV10 without spin, by our plane-wave PAW DFT code. That relaxed the cell's atoms again at its volume, to 0.003 eV/Å, and found its force constants by perturbation theory, at 500 eV and Γ. They were interpolated to 4×4×4 wavevectors, with the long-ranged forces of the Born charges. A mode's diffusivity sums its couplings to the others by the heat flux, and we gave that sum's delta function a Gaussian's standard deviation of 1 meV, which is four spacings of the lower half of the modes. The modes have Bose–Einstein statistics, and the structure is frozen at every temperature. Anharmonicity, the long free paths of sound waves, any electrons' heat and a film's interfaces are left out.", "known_error": "It usually reads low, and it failed its check on films. For about 55 bulk oxide glasses at room temperature, it gave a median 0.8 of the measured value, and 0.65 to 1.1 for eight in ten. About a quarter of those were measured as diffusivities, which we multiplied by our own heat capacities. For 19 oxide and nitride films the median was 0.8 too, but that range was 0.5 to 1.6, and it predicted the changes between one laboratory's films no better than assuming none. In–Zn and In–Ga–Zn oxides read 0.45 to 0.75, and no oxide of Hf or Zr could be checked. Other temperatures are nearly unchecked, and the cold values can be much lower still, as Si₃N₄'s was at 100 K.", "cautions": ["Some of these results are doubtful; see the notes after them."], "at_300_k_w_per_m_k": 0.751, "along_x_y_and_z_at_300_k_w_per_m_k": [0.742, 0.71, 0.801], "by_temperature_w_per_m_k": {"100 K": 0.438, "150 K": 0.564, "200 K": 0.651, "250 K": 0.71, "300 K": 0.751, "400 K": 0.8, "500 K": 0.826, "600 K": 0.841}, "notes_on_the_results": {"cautions": ["In this cell, some interpolated modes away from Γ are imaginary, and are left out."]}}, "dielectric_response": {"method": "Perturbation theory in r²SCAN+rVV10 by our DFT code, on a shifted 2×2×2 mesh, with the ions' part from the harmonic modes at Γ. One soft mode can dominate that part in a cell.", "known_error": "These weren't themselves checked against measurements. In 356 oxide cells both constants were a median 2% above those of a method in VASP, whose static constant erred by about 25% against measured oxides. That one was 1.6 to 1.8 times too high for five of nine films with much La or Zr, and only 0.4 to 0.6 of the four highest measured constants, those of Nb₂O₅, SrTa₂O₆, LaLuO₃ and a bismuth borate.", "electronic_dielectric_constant": 4.3, "static_dielectric_constant": 16.4, "mean_born_charges_e": {"In": 3.24, "O": -2.1, "Si": 3.35}}, "notes_on_the_results": {"remarks": ["2 of the 6 melts showed Bragg peaks at first, and ended amorphous only when cooled again, faster."]}, "run_times": ["r²SCAN+rVV10 relaxation, perturbation theory with a field and Allen–Feldman sums in our DFT code (102 atoms): 778 s on 16 vCPUs (AMD EPYC)."]}